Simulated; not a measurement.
{"formula": "CdGa4P4S", "space_group": "R3m", "property": "lattice thermal conductivity", "of": {"temperature_K": 600}, "method": {"name": "the phonons' Boltzmann equation with three-phonon, four-phonon and isotope scattering, and wave-like tunnelling between branches, on forces from r²SCAN", "program": "The DFT code, phono3py 4.13 and FourPhonon 1.3, with our own scripts for the force constants", "known_error": "In our test of r²SCAN near 300 K on 44 crystals that are bonded in three dimensions, it lay typically 13% above single crystals' measured values and 50% above polycrystals', and one in ten was off by a factor of 2."}, "notes": ["The crystal is taken as perfectly ordered, and any mixing of its elements on one kind of site, as in a solid solution, would usually lower the conductivity, and greatly if their masses differ widely.", "The conductivity is a mean over directions, for the perfect lattice as it is at 0 K, whether or not that survives to this temperature.", "The force constants were fitted to the forces in 142 randomly displaced supercells, with Born charges found by perturbation theory with r²SCAN.", "The strongest bonds set the cubic forces' share, which says little of a loosely held atom.", "The carriers' medians are weighted by the heat that each mode carries, and that of the free path needn't be the product of the other two. These medians follow whichever modes still carry the heat, so more scattering can raise them.", "The carriers' speed along a direction is only its part that way, and the figures that name no direction are of the mean.", "Branches are counted from the lowest at each wavevector.", "The phonons' mesh has 867 wavevectors, and a listed mode's share of the heat is that of all its equivalent wavevectors together. The modes nearest Γ also stand for the longer waves that the mesh misses, so their shares, and those of the lowest frequencies, depend on the mesh. The four-phonon rates are sampled at random, so the lifetime and share of a mode that is scattered mostly that way can be far off.", "Tunnelling between branches is in the conductivity, and is left out of the shares of the heat and of the medians.", "The grains' walls are taken to scatter every phonon. The values by axis within one grain have the bulk crystal's tunnelling.", "An element's sites are numbered in the order in which the structure lists them.", "Wavevectors q are in the reciprocal axes of the conventional cell.", "The remaining notes are on the crystal's structure and ground state.", "The gap in r²SCAN is typically 20 to 30% too narrow, by our tests."], "values": {"conductivity_W_per_m_K": 9.7, "conductivity_by_axis_W_per_m_K": {"a": 12, "b": 12, "c": 4.6}, "isotopically_pure_conductivity_W_per_m_K": 9.9, "conductivity_in_100_nm_grains_W_per_m_K": 5.7, "conductivity_by_axis_within_one_100_nm_grain_W_per_m_K": {"a": 7.6, "b": 7.6, "c": 1.9}, "frequency_below_which_heat_is_carried_in_100_nm_grains_cm-1": {"50%": 90, "90%": 153}, "percent_of_heat_by_the_lowest_three_branches_in_100_nm_grains": 21, "lattice_thermal_diffusivity_mm2_per_s": 5.1, "isochoric_heat_capacity_MJ_per_m3_K": 1.9, "heat_carriers": {"median_free_path_nm": 54, "median_speed_km_per_s": 2.6, "median_lifetime_ps": 23, "percent_of_heat_capacity_that_carries_half_the_heat": 1.9}, "heat_carriers_along_the_best_direction": {"median_speed_km_per_s": 2.1, "median_lifetime_ps": 20, "percent_of_heat_capacity_that_carries_half_the_heat": 1.5}, "heat_carriers_along_the_worst_direction": {"median_speed_km_per_s": 2.6, "median_lifetime_ps": 39, "percent_of_heat_capacity_that_carries_half_the_heat": 0.15}, "frequency_below_which_heat_is_carried_cm-1": {"50%": 74, "90%": 127}, "percent_of_heat_by_frequency_cm-1": {"0 to 20": 11, "20 to 40": 13, "40 to 60": 14, "60 to 80": 17, "80 to 100": 18, "100 to 120": 14, "120 to 140": 4, "140 to 160": 2, "160 to 180": 2, "over 180": 3}, "percent_of_heat_by_branch": {"1": 12, "2": 14, "3": 8, "4": 11, "5": 13, "6": 7, "7 to 30": 34}, "modes_that_carry_the_most_heat": [{"branch": 1, "at": "q = (1/17, 0, 0)", "equivalent_wavevectors": 6, "frequency_cm-1": 18, "speed_km_per_s": 3.1, "lifetime_ps": 190, "percent_of_heat": 4.3}, {"branch": 2, "at": "q = (1/17, 0, 0)", "equivalent_wavevectors": 6, "frequency_cm-1": 20, "speed_km_per_s": 3.2, "lifetime_ps": 160, "percent_of_heat": 3.8}, {"branch": 3, "at": "q = (1/17, 0, 0)", "equivalent_wavevectors": 6, "frequency_cm-1": 33, "speed_km_per_s": 5.0, "lifetime_ps": 59, "percent_of_heat": 3.4}, {"branch": 5, "at": "q = (0, 1/17, 1)", "equivalent_wavevectors": 6, "frequency_cm-1": 52, "speed_km_per_s": 5.0, "lifetime_ps": 39, "percent_of_heat": 2.3}, {"branch": 1, "at": "q = (1/17, 0, 1)", "equivalent_wavevectors": 6, "frequency_cm-1": 29, "speed_km_per_s": 2.9, "lifetime_ps": 83, "percent_of_heat": 1.7}, {"branch": 5, "at": "q = (0, 0, 1)", "equivalent_wavevectors": 2, "frequency_cm-1": 43, "speed_km_per_s": 6.2, "lifetime_ps": 39, "percent_of_heat": 1.7}, {"branch": 6, "at": "q = (2/17, 0, 0)", "equivalent_wavevectors": 6, "frequency_cm-1": 75, "speed_km_per_s": 4.8, "lifetime_ps": 38, "percent_of_heat": 1.6}, {"branch": 5, "at": "q = (1/17, 0, 1)", "equivalent_wavevectors": 6, "frequency_cm-1": 50, "speed_km_per_s": 4.2, "lifetime_ps": 36, "percent_of_heat": 1.5}], "heat_capacity_weighted_anharmonic_linewidth_percent_of_frequency": 1.6, "cubic_forces_at_classical_thermal_displacements_percent_of_harmonic": 22, "four_phonon_percent_of_heat_carrying_phonons_scattering": 26, "tunnelling_percent_of_conductivity": 1}, "structure": {"cell": {"a": 3.885, "c": 48.454}, "sites": [["Cd", "3a", 0, 0, 0], ["Ga", "3a", 0, 0, 0.1969], ["Ga", "3a", 0, 0, 0.4007], ["Ga", "3a", 0, 0, 0.5947], ["Ga", "3a", 0, 0, 0.7988], ["P", "3a", 0, 0, 0.0516], ["P", "3a", 0, 0, 0.2459], ["P", "3a", 0, 0, 0.4497], ["P", "3a", 0, 0, 0.8478], ["S", "3a", 0, 0, 0.6421]], "relaxed_in": "r²SCAN", "starting_structure": "a calculated one, made by putting other elements into a structure from the Materials Project or the Crystallography Open Database and relaxing it with the learned potential PET-OMat"}, "ground_state": {"method": "r²SCAN", "program": "dft", "energy_above_hull_meV_per_atom": 21, "magnetic_order": "none"}, "notes_on_the_results": {"notes": ["The conductivity would be 41% higher without four-phonon scattering, and 2% lower in the relaxation-time approximation.", "Our own correction for the longest sound waves, which phono3py's mesh samples poorly, gives 10% of the conductivity.", "By the fitted force constants, the lowest optical mode at Γ is 44 cm⁻¹, moving the atoms mostly perpendicular to c, with 56% of its kinetic energy on Cd, 24% on Ga (11% on Ga4) and 10% on S; and the lowest mode of the waves that double the cell, at q = (0, 0, 3/2), is 27 cm⁻¹, moving the atoms mostly perpendicular to c, with 60% of its kinetic energy on Ga (20% on Ga1 and 18% on Ga3), 25% on P and 12% on Cd. Under 40 cm⁻¹ the fit can be off by tens of cm⁻¹, and can hide a weak instability.", "A separate calculation of its harmonic spectrum, by frozen waves, found no imaginary mode at its own wavevectors."]}, "run_times": {"this_property": ["Drawing of randomly displaced supercells: 1 s on 4 vCPUs (AMD EPYC).", "r²SCAN single point, 110 runs: from 7 s (50 atoms, 5 k-points) to 42 s (50 atoms, 24 k-points) on 16 vCPUs (AMD EPYC), summing to 20 min.", "r²SCAN single point, 36 runs (30 atoms): from 15 s (9 k-points) to 27 s (10 k-points) on 4 vCPUs (AMD EPYC), summing to 12 min.", "r²SCAN DFPT permittivity and Born charges with their ground state (10 atoms, 100 k-points, 675-point k-mesh for the density and further k-points of its own for the field's response): 45 s on 16 vCPUs (AMD EPYC).", "phono3py and FourPhonon, phonon Boltzmann transport with three-phonon scattering and randomly sampled four-phonon processes, after a fit of force constants to given forces (10 atoms, 867 three-phonon q-points): 2.7 min on 16 vCPUs (Intel Xeon).", "Together these used 7.0 vCPU-hours."]}}